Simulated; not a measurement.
{"formula": "VPS4", "space_group": "P-1", "property": "relaxed structure and formation energy", "method": {"name": "r²SCAN+rVV10", "program": "dft", "known_error": "On layered crystals in our tests, it missed measured formation enthalpies by 0.08 eV per atom and volumes by 1.9% on average. Its competing phases and elements may have used any of our builds. Put on one zero, their energies agreed within 0.13 meV per atom in nine of ten, but about one magnetic run in fifty ended in another state."}, "notes": ["A learned potential took the relaxation's first steps, and DFT finished it. No distortion of lower symmetry was looked for, except any that an order of spins or orbitals brings, so the crystal may be unstable against one.", "The hull is built from a list of measured and predicted phases of these elements, in the same method. Most of those were relaxed by a learned potential and then loosely by DFT, which in a few left the potential's cell as it was.", "In our tests the cohesive energies of 22 transition metals missed by 0.4 eV per atom on average, and a compound carries its elements' errors in proportion.", "A label such as S1 counts that element's sites, in the structure's order.", "The formation energy is relative to bcc V, black P (measured enthalpies usually start from red P or else from white P, which lies higher) and orthorhombic S₈.", "Its gap is called direct or indirect in the zone of the magnetic cell, which is twice as large as the crystal's primitive cell and folds its bands.", "Without a U, the gap in r²SCAN+rVV10 of a compound with moments on an open d shell can be several times too narrow.", "r²SCAN+rVV10 can choose the wrong magnetic order, or give one to a crystal that really has none."], "values": {"formation_energy_eV_per_atom": -0.653, "energy_above_hull_meV_per_atom": 19, "cohesive_energy_eV_per_atom": 4.12, "band_gap_eV": 1.26, "gap_is_direct": false, "least_direct_gap_eV": 1.3, "density_g_per_cm3": 2.88, "volume_Å3_per_atom": 20.22, "magnetic_order": "antiferromagnetic", "kind_of_order_is_decided_in_this_method": true, "net_moment_μB_per_formula_unit": 0.0, "dimensions_of_bonding": 2, "is_polar": false, "nearest_neighbours_Å": {"P–S": 1.99, "V–S": 2.49}, "neighbours": {"V": "7 S at 2.49 to 2.59 Å", "P": "4 S (1 at 1.99 and 3 at 2.07 Å)", "S1": "1 P at 2.07 Å and 2 V at 2.52 and 2.56 Å", "S2": "1 P at 2.07 Å and 2 V at 2.53 and 2.58 Å", "S3": "1 P at 1.99 Å and 1 V at 2.49 Å (P–S–V 88°)", "S4": "1 P at 2.07 Å and 2 V at 2.52 and 2.59 Å"}, "shortest_distances_of_other_pairs_Å": {"V–V": 3.86}, "lowest_mixture_of_other_formulas": [{"formula": "V2P4S13", "space_group": "P-1", "share_of_atoms": 0.754, "formation_energy_eV_per_atom": -0.515, "structure_is_from": "the Materials Project"}, {"formula": "V5S8", "space_group": "C2/m", "share_of_atoms": 0.206, "formation_energy_eV_per_atom": -1.218, "structure_is_from": "the Materials Project"}, {"formula": "VPS3", "space_group": "C2/m", "share_of_atoms": 0.04, "formation_energy_eV_per_atom": -0.792, "structure_is_from": "the Materials Project"}], "energy_above_that_mixture_meV_per_atom": 18}, "structure": {"cell": {"a": 6.054, "b": 6.278, "c": 6.536, "alpha": 84.45, "beta": 88.09, "gamma": 79.04}, "sites": [["V", "2i", 0.2018, 0.1914, 0.0539], ["P", "2i", 0.3183, 0.7639, 0.8139], ["S", "2i", 0.0654, 0.033, 0.7535], ["S", "2i", 0.1135, 0.5375, 0.8003], ["S", "2i", 0.4016, 0.2668, 0.3576], ["S", "2i", 0.4175, 0.7923, 0.1079]], "relaxed_in": "r²SCAN+rVV10", "before_relaxation": {"source": "a calculated one from the Alexandria database", "space_group": "P-1", "cell": {"a": 6.083, "b": 6.325, "c": 7.33, "alpha": 87.22, "beta": 87.98, "gamma": 78.58}, "sites": [["V", "2i", 0.201, 0.1934, 0.0468], ["P", "2i", 0.321, 0.7553, 0.834], ["S", "2i", 0.0644, 0.0182, 0.7795], ["S", "2i", 0.1174, 0.5271, 0.8257], ["S", "2i", 0.3961, 0.2772, 0.319], ["S", "2i", 0.4172, 0.8017, 0.096]]}}, "notes_on_the_results": {"notes": ["Through its 7 S, V shares edges with 3 V and 3 P, and a corner with 1 P. Through its 4 S, P shares edges with 3 V, and a corner with 1 V.", "The strongest bonds, judged by their lengths, form layers, and the shortest contact between those is S–S at 3.51 Å.", "The crystal lies 19 meV per atom above another structure of this formula, one built by analogy in space group C2/m. That structure has a formation energy of −0.672 eV per atom and 20.7 Å³ per atom, and is listed with 12 atoms in its primitive cell. On its own mesh of k-points, that structure's gap is 0.6 eV in r²SCAN+rVV10 (a full calculation may find another magnetic order, and a gap that differs by about 1 eV)."]}, "run_times": {"relaxation_and_ground_state": ["The learned potential PET-OMat, first guess at the structure, which DFT may not use (12 atoms): 11 s on 4 vCPUs (AMD EPYC).", "r²SCAN+rVV10 single point, 29 runs (spin-polarised): from 5 s (12 atoms, 36 k-points, light settings) to 16 s (24 atoms, 72 k-points, light settings) on 16 vCPUs (AMD EPYC), summing to 3.8 min.", "r²SCAN+rVV10 single point, 2 runs (12 atoms, light settings): 7 s (36 k-points) and 9 s (32 k-points, spin-polarised) on 4 vCPUs (AMD EPYC).", "r²SCAN+rVV10 relaxation, 5 runs (spin-polarised): from 12 s (12 atoms, 48 k-points, 2 steps) to 24 s (24 atoms, 90 k-points, 4 steps) on 16 vCPUs (AMD EPYC), summing to 85 s.", "r²SCAN+rVV10 single point with band energies, 2 runs (24 atoms, 90 k-points, spin-polarised): 27 s (bands at 23 k-points) and 38 s (bands at 85 k-points) on 16 vCPUs (AMD EPYC).", "Together these used 1.7 vCPU-hours."]}}